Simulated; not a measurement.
{"formula": "C13H14N4OS", "space_group": "P2_1", "property": "effective masses", "method": {"name": "r²SCAN+rVV10 without spin–orbit coupling or phonons, as the bare bands' conductivity masses, averaged over each edge's carriers at 300 K", "program": "The DFT code and BoltzTraP2 26.3.1"}, "notes": ["A carrier's mass is the harmonic mean over directions.", "The distance to the next band is the least at one k-point, among the states within 0.1 eV of the edge.", "A density-of-states mass gives the effective density of states at 300 K, and can lie under the conductivity mass where a band isn't parabolic.", "Values are capped at 50 mₑ. A heavier mass is only rough, and the interpolation's noise can make it far too light.", "Coordinates of k are in the reciprocal axes of the conventional cell.", "The remaining notes are on the crystal's structure and ground state.", "In a crystal of molecules, the gap in r²SCAN+rVV10 was typically 35 to 45% narrower than by G₀W₀ in our tests."], "values": {"electron_mass_mₑ": 5.0, "electron_masses_by_direction_mₑ": {"along a": 2.1, "normal to the ab plane": 13, "along b": 21}, "electron_density_of_states_mass_mₑ": 4.8, "effective_density_of_conduction_states_at_300_K_per_cm3": 2.6e+20, "conduction_bottom_at": "Γ", "distance_to_the_next_conduction_band_eV": 0.0, "hole_mass_mₑ": 32, "hole_masses_by_direction_mₑ": {"at 5° from c": 24, "along b": 31, "at 5° from the normal to the bc plane": "over 50"}, "hole_density_of_states_mass_mₑ": 20, "effective_density_of_valence_states_at_300_K_per_cm3": 2.3e+21, "valence_top_at": "zone-boundary point k = (0.5, 0, −0.5)", "distance_to_the_next_valence_band_eV": 0.0}, "structure": {"cell": {"a": 6.167, "b": 7.481, "c": 13.573, "beta": 101.7}, "sites": [["C", "2a", 0.012, 0, 0.4617], ["C", "2a", 0.0272, 0.9799, 0.2158], ["C", "2a", 0.0351, 0.8615, 0.3821], ["C", "2a", 0.1417, 0.0342, 0.1358], ["C", "2a", 0.2189, 0.1658, 0.9796], ["C", "2a", 0.3278, 0.892, 0.7523], ["C", "2a", 0.3378, 0.0207, 0.6014], ["C", "2a", 0.3444, 0.9842, 0.1175], ["C", "2a", 0.3447, 0.1463, 0.4339], ["C", "2a", 0.3477, 0.5287, 0.2771], ["C", "2a", 0.3676, 0.0111, 0.352], ["C", "2a", 0.3887, 0.06, 0.0285], ["C", "2a", 0.4526, 0.4387, 0.2106], ["H", "2a", 0.0648, 0.4429, 0.4801], ["H", "2a", 0.0887, 0.6119, 0.5744], ["H", "2a", 0.1265, 0.3153, 0.6572], ["H", "2a", 0.1336, 0.7479, 0.4169], ["H", "2a", 0.1743, 0.5674, 0.2556], ["H", "2a", 0.2119, 0.2447, 0.9121], ["H", "2a", 0.2346, 0.8184, 0.7989], ["H", "2a", 0.2469, 0.26, 0.3987], ["H", "2a", 0.3677, 0.4032, 0.1355], ["H", "2a", 0.4387, 0.0767, 0.2946], ["H", "2a", 0.4581, 0.8966, 0.1659], ["H", "2a", 0.4759, 0.9009, 0.3843], ["H", "2a", 0.4589, 0.5387, 0.9974], ["H", "2a", 0.5071, 0.193, 0.472], ["O", "2a", 0.1773, 0.4651, 0.803], ["N", "2a", 0.1499, 0.9381, 0.308], ["N", "2a", 0.2209, 0.9304, 0.6594], ["N", "2a", 0.2302, 0.0687, 0.5072], ["N", "2a", 0.4485, 0.5705, 0.3704], ["S", "2a", 0.0033, 0.1712, 0.0411]], "relaxed_in": "r²SCAN+rVV10", "starting_structure": "a measured one from the Crystallography Open Database"}, "ground_state": {"method": "r²SCAN+rVV10", "program": "dft", "energy_above_hull_meV_per_atom": 216, "magnetic_order": "none"}, "notes_on_the_results": {"notes": ["Holes, whose edge lies at the zone-boundary point k = (0.5, 0, −0.5): 23.7 mₑ at 5° from c, 30.9 along b and 53 at 5° from the normal to the bc plane, with a harmonic mean of 32.1. Their density-of-states mass, with all bands and valleys, is 20.2 mₑ. At the edge's own wavevector, the next band lies 0.02 eV lower. Among the states within 0.1 eV of the edge, that vertical distance falls to zero."], "on_the_method": {"known_error": "We have no test on crystals of molecules or on bands as narrow as its electrons' and holes', whose masses depend strongly on the functional, and whose real carriers often hop as small polarons."}}, "run_times": {"this_property": ["r²SCAN+rVV10 single point with band energies, 5 runs (66 atoms, 16 k-points): from 7 s (bands at 1 k-point) to 5.6 min (bands at 320 k-points) on 16 vCPUs, summing to 10 min.", "BoltzTraP2, band interpolation and Boltzmann transport (66 atoms, 6 bands, 119 irreducible k-points): 3 s on 4 vCPUs (AMD EPYC).", "Together these used 2.7 vCPU-hours."]}}